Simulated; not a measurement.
{"material": "amorphous SiO₂/largely crystalline HfO₂ with an oxide layer of 50% Be and 50% Cs", "family": "dipole layers between amorphous silica and largely crystalline hafnia", "design": {"dopant": "Cs", "codopant": "Be", "share": 50}, "added_cations_1e14_per_cm2": {"Be": 3.63, "Cs": 3.63}, "method": "Learned potentials made this structure. NEP89 quenched the two films, and PET-MAD relaxed them, and then, with every mass set to 25 u, melted the middle of the stack at 5000 K, held it at 3200 K for 4.5 ps, cooled it to 1400 K in 9 ps and then to 100 K, and relaxed it. r²SCAN at 500 eV (PAW, Γ point, dipole correction) then relaxed it for up to 12 steps, towards 0.12 eV/Å. Atoms tagged 0 stayed where the potentials put them, and those tagged 2 moved as one body. The undoped stacks' and crystalline oxides' values were calculated beforehand in the DFT code, with the same PAW files. A threshold shift is the vacuum step of a blank, which is the same stack with a layer of HfO₂, less this stack's.", "check_against_measurements": "This method missed its check: for six elements, differences between mean shifts were 0.32 V off, where 0.25 was allowed and predicting no change gives 0.44. That supports a large change's direction, and not its size. The other quantities are unchecked. No measured shift was compared for Be. No measured shift was compared for Cs.", "limits": "There is no silicon channel, gate metal or fixed charge, and the layer was put at the interface by hand. The potentials have no explicit long-range electrostatics. PET-MAD's energies favour large dipoles more than r²SCAN's do, so it probably exaggerates differences between layers. The slab's free faces can set its gap. The melt's height is fixed by an assumed volume for each oxide, which the added thickness mostly repeats.", "note": "This is one small glass. Its step scatters from glass to glass by 0.6 to 1.2 V, depending on the layer, so only the mean of many is a prediction. A state's shares are as the DFT code divides it among the atoms, and another division would give other shares.", "zero_of_the_shifts": "The blank only adds HfO₂ to HfO₂, which should shift nothing, yet its vacuum step lies 0.26 ± 0.05 V from that of the stack with no layer, for an unknown cause. So the zero of these shifts is unsure by about that much, and those from the blank were mostly more negative than the measured ones.", "threshold_shift_of_all_cells_V": {"mean": -1.373, "standard_error": 0.101, "cells": 124, "mean_from_the_stack_with_no_layer": -1.105}, "r2SCAN": {"vacuum_step_hafnia_less_silica_eV": -1.08, "slab_gap_eV": 4.473, "highest_filled_state_shares": {"Si": 0.0, "O": 0.95, "Hf": 0.05, "Be": 0.0, "Cs": 0.0}, "lowest_empty_state_shares": {"Si": 0.0, "O": 0.39, "Hf": 0.61, "Be": 0.0, "Cs": 0.0}, "threshold_shift_V": -0.941, "largest_force_left_eV_per_angstrom": 0.12, "dopants": {"Be": {"effective_coordination_number": 2.91, "oxygen_bond_angstrom": 1.527, "share_of_its_oxygens_on_Si": 0.75, "share_of_its_oxygens_on_Hf": 0.25}, "Cs": {"effective_coordination_number": 6.98, "oxygen_bond_angstrom": 3.171, "share_of_its_oxygens_on_Si": 0.58, "share_of_its_oxygens_on_Hf": 0.5}}, "Si_O_Si_bridges": 43, "oxygens_on_one_Si": 10, "O_O_bonds": 0}, "structure_from_the_learned_potentials": {"cell_angstrom": [10.5, 10.5, 29.0], "elements": "Si O O Si O O Si O O O O O O O O O O O Si Si O Si O O O O Si Si O O Si O O Si Si O Si O Si Si O O O O Si Si O O O O O O O Si Si O O O Si Si Si O O Si O O O Si O O O Si O Hf Hf O Hf O O O Hf O O Hf O O O O O O Hf Hf Hf O O O O Hf O Hf Hf O O Hf Hf O O Hf O Hf Hf O Hf O Hf O Hf O O O O O Hf O O Hf O O O Hf O O O O O O O O O O O Hf O Hf Be O Cs Cs O Be Be Cs O Be O O O Cs", "tags": "11011001011100100110111101100100010001010000011110010010001101101000101011122212211221222112121122221112122112222112111122112212112121122122111211111111111111", "positions_angstrom": [[4.29, 9.849, 11.478], [3.576, 6.889, 9.638], [6.627, 9.704, 5.406], [8.276, 2.91, 11.322], [9.034, 5.67, 14.404], [6.718, 4.893, 7.6], [4.509, 2.993, 8.313], [5.874, 2.942, 9.148], [7.6, 8.615, 7.698], [2.738, 2.561, 13.308], [7.58, 4.278, 10.384], [8.772, 8.198, 9.797], [5.556, 5.339, 5.263], [1.045, 4.351, 5.924], [4.152, 9.829, 9.861], [8.348, 3.036, 8.264], [1.243, 9.675, 5.537], [8.813, 3.75, 12.606], [0.412, 5.8, 10.636], [0.204, 8.68, 6.314], [4.267, 8.217, 11.772], [9.192, 9.814, 14.228], [3.07, 0.29, 11.961], [0.57, 7.268, 9.99], [4.457, 6.346, 7.383], [7.016, 2.006, 11.606], [4.85, 7.204, 10.585], [7.862, 9.688, 6.483], [9.864, 2.401, 6.227], [1.848, 5.0, 10.445], [4.021, 10.445, 8.423], [7.293, 3.114, 5.815], [2.915, 6.08, 5.29], [1.12, 3.602, 9.819], [3.371, 5.82, 8.445], [4.822, 3.277, 6.734], [7.117, 3.914, 8.844], [10.162, 4.433, 10.033], [1.555, 5.878, 6.179], [8.941, 5.385, 12.843], [3.652, 4.265, 8.863], [3.831, 10.454, 5.302], [1.917, 5.953, 7.761], [3.85, 1.557, 8.512], [6.113, 4.17, 6.262], [2.166, 1.631, 12.14], [7.171, 10.303, 9.884], [10.362, 5.906, 12.158], [9.019, 0.01, 12.74], [1.891, 1.73, 6.156], [5.171, 9.845, 7.441], [1.824, 2.44, 10.722], [8.015, 0.734, 6.972], [0.844, 2.901, 6.66], [10.033, 0.53, 11.564], [9.223, 9.119, 5.805], [2.683, 10.059, 7.587], [0.941, 3.118, 8.274], [10.298, 8.624, 9.485], [7.337, 8.82, 9.313], [2.395, 0.167, 6.101], [5.322, 5.793, 11.189], [0.046, 9.947, 10.448], [8.362, 2.306, 6.793], [0.724, 1.028, 12.535], [4.749, 7.971, 5.384], [0.517, 7.113, 5.922], [4.431, 6.442, 5.768], [6.142, 7.827, 9.814], [0.293, 8.938, 7.921], [9.443, 1.877, 10.814], [5.069, 9.499, 5.842], [9.052, 8.256, 13.969], [9.734, 1.987, 19.344], [8.79, 9.91, 17.022], [3.703, 9.113, 21.918], [4.82, 7.364, 22.206], [6.185, 0.361, 23.679], [7.427, 7.53, 19.712], [3.701, 5.618, 21.918], [4.818, 0.363, 22.204], [10.12, 1.141, 17.555], [7.685, 6.123, 12.215], [7.484, 9.107, 23.307], [3.703, 2.115, 21.916], [0.032, 8.824, 17.786], [8.953, 5.61, 21.918], [6.229, 2.107, 21.72], [8.628, 0.357, 23.729], [10.219, 7.283, 20.069], [1.087, 5.465, 19.582], [2.235, 9.111, 23.311], [3.855, 4.224, 17.392], [3.379, 3.865, 23.73], [5.246, 8.864, 17.81], [5.096, 5.804, 17.92], [8.628, 3.856, 23.728], [4.817, 3.866, 22.204], [8.632, 7.359, 23.735], [7.48, 2.106, 23.305], [6.229, 9.19, 19.489], [7.968, 10.355, 15.216], [1.998, 10.5, 18.72], [2.232, 2.114, 23.306], [3.894, 7.508, 18.09], [0.936, 3.864, 23.68], [8.954, 9.107, 21.917], [0.966, 9.14, 19.624], [8.27, 7.982, 16.933], [10.072, 7.359, 22.21], [10.068, 3.858, 22.205], [0.983, 9.102, 21.727], [7.483, 5.608, 23.307], [10.097, 0.194, 20.134], [8.89, 6.91, 18.462], [3.384, 7.366, 23.737], [1.456, 0.046, 16.772], [7.881, 2.401, 19.175], [5.198, 0.388, 20.058], [7.578, 10.292, 18.516], [6.231, 9.105, 21.723], [6.191, 7.359, 23.68], [5.957, 2.168, 19.434], [5.275, 3.953, 20.095], [6.186, 3.862, 23.678], [2.232, 5.614, 23.31], [2.457, 4.337, 18.795], [0.979, 2.107, 21.722], [2.559, 8.806, 16.692], [1.249, 7.259, 16.668], [6.23, 5.609, 21.722], [5.643, 10.418, 12.068], [0.98, 5.608, 21.724], [0.716, 6.973, 14.895], [3.435, 3.749, 15.557], [3.378, 0.365, 23.729], [8.952, 2.106, 21.914], [4.882, 7.393, 20.006], [0.941, 7.358, 23.685], [0.937, 0.363, 23.68], [7.847, 5.264, 18.574], [6.249, 5.745, 19.607], [0.135, 5.905, 17.814], [10.068, 0.358, 22.205], [6.776, 5.47, 11.262], [10.352, 3.855, 19.982], [6.259, 7.734, 14.59], [5.938, 1.889, 14.376], [2.147, 7.428, 19.184], [9.772, 7.034, 14.463], [2.823, 2.532, 14.872], [10.282, 3.455, 15.64], [2.292, 1.427, 15.776], [6.687, 0.559, 11.132], [2.927, 6.211, 16.767], [10.418, 10.085, 15.325], [5.073, 2.672, 17.751], [2.94, 5.666, 13.29]]}, "structure_after_r2SCAN": {"cell_angstrom": [10.5, 10.5, 29.0], "elements": "Si O O Si O O Si O O O O O O O O O O O Si Si O Si O O O O Si Si O O Si O O Si Si O Si O Si Si O O O O Si Si O O O O O O O Si Si O O O Si Si Si O O Si O O O Si O O O Si O Hf Hf O Hf O O O Hf O O Hf O O O O O O Hf Hf Hf O O O O Hf O Hf Hf O O Hf Hf O O Hf O Hf Hf O Hf O Hf O Hf O O O O O Hf O O Hf O O O Hf O O O O O O O O O O O Hf O Hf Be O Cs Cs O Be Be Cs O Be O O O Cs", "tags": "11011001011100100110111101100100010001010000011110010010001101101000101011122212211221222112121122221112122112222112111122112212112121122122111211111111111111", "positions_angstrom": [[4.348, 9.843, 11.464], [3.606, 6.895, 9.628], [6.627, 9.704, 5.406], [8.326, 2.918, 11.31], [9.176, 5.687, 14.394], [6.718, 4.893, 7.6], [4.509, 2.993, 8.313], [5.872, 2.951, 9.152], [7.6, 8.615, 7.698], [2.838, 2.632, 13.172], [7.61, 4.277, 10.376], [8.82, 8.189, 9.792], [5.556, 5.339, 5.263], [1.045, 4.351, 5.924], [4.198, 9.824, 9.849], [8.348, 3.036, 8.264], [1.243, 9.675, 5.537], [8.893, 3.751, 12.585], [0.459, 5.824, 10.621], [0.204, 8.68, 6.314], [4.317, 8.212, 11.75], [9.443, 9.792, 14.098], [3.133, 0.3, 11.927], [0.633, 7.295, 9.992], [4.457, 6.346, 7.383], [7.086, 1.996, 11.611], [4.896, 7.205, 10.557], [7.862, 9.688, 6.483], [9.864, 2.401, 6.227], [1.888, 5.013, 10.443], [4.021, 10.445, 8.423], [7.293, 3.114, 5.815], [2.915, 6.08, 5.29], [1.147, 3.631, 9.798], [3.371, 5.82, 8.445], [4.822, 3.277, 6.734], [7.117, 3.914, 8.844], [10.197, 4.487, 9.983], [1.555, 5.878, 6.179], [9.006, 5.384, 12.843], [3.652, 4.265, 8.863], [3.831, 10.454, 5.302], [1.917, 5.953, 7.761], [3.85, 1.557, 8.512], [6.113, 4.17, 6.262], [2.247, 1.66, 12.056], [7.252, 10.306, 9.888], [10.403, 5.92, 12.133], [9.121, 0.022, 12.652], [1.891, 1.73, 6.156], [5.171, 9.845, 7.441], [1.88, 2.446, 10.638], [8.015, 0.734, 6.972], [0.844, 2.901, 6.66], [10.112, 0.576, 11.488], [9.223, 9.119, 5.805], [2.683, 10.059, 7.587], [0.941, 3.118, 8.274], [10.341, 8.633, 9.483], [7.388, 8.824, 9.317], [2.395, 0.167, 6.101], [5.381, 5.785, 11.127], [0.116, 9.982, 10.386], [8.362, 2.306, 6.793], [0.797, 1.085, 12.463], [4.749, 7.971, 5.384], [0.517, 7.113, 5.922], [4.431, 6.442, 5.768], [6.187, 7.839, 9.803], [0.293, 8.938, 7.921], [9.501, 1.92, 10.753], [5.069, 9.499, 5.842], [9.321, 8.24, 13.799], [10.122, 1.983, 19.163], [9.174, 9.889, 16.888], [4.097, 9.104, 21.705], [5.214, 7.355, 21.994], [6.58, 0.352, 23.466], [7.79, 7.508, 19.502], [4.096, 5.609, 21.705], [5.212, 0.354, 21.991], [10.511, 1.126, 17.376], [7.71, 6.083, 12.25], [7.878, 9.098, 23.094], [4.097, 2.106, 21.703], [0.44, 8.83, 17.576], [9.348, 5.601, 21.705], [6.624, 2.098, 21.507], [9.022, 0.348, 23.516], [10.6, 7.276, 19.86], [1.477, 5.447, 19.384], [2.629, 9.102, 23.098], [4.236, 4.212, 17.204], [3.773, 3.856, 23.517], [5.613, 8.856, 17.587], [5.479, 5.794, 17.692], [9.022, 3.847, 23.515], [5.212, 3.857, 21.991], [9.027, 7.35, 23.522], [7.874, 2.098, 23.092], [6.586, 9.172, 19.28], [8.263, 10.314, 15.14], [2.415, 10.442, 18.503], [2.627, 2.104, 23.093], [4.268, 7.491, 17.862], [1.331, 3.855, 23.467], [9.349, 9.098, 21.705], [1.351, 9.126, 19.422], [8.683, 7.95, 16.757], [10.466, 7.35, 21.997], [10.462, 3.85, 21.992], [1.378, 9.093, 21.514], [7.877, 5.599, 23.094], [10.5, 0.181, 19.923], [9.252, 6.857, 18.282], [3.778, 7.357, 23.524], [1.821, -0.0, 16.563], [8.271, 2.377, 18.97], [5.572, 0.373, 19.847], [7.949, 10.279, 18.36], [6.625, 9.096, 21.51], [6.585, 7.35, 23.468], [6.349, 2.145, 19.228], [5.662, 3.934, 19.879], [6.581, 3.853, 23.466], [2.626, 5.605, 23.097], [2.848, 4.315, 18.61], [1.374, 2.098, 21.509], [2.921, 8.772, 16.423], [1.605, 7.221, 16.491], [6.625, 5.6, 21.509], [5.712, 10.39, 12.049], [1.375, 5.598, 21.512], [0.949, 6.93, 14.767], [3.774, 3.714, 15.391], [3.773, 0.356, 23.516], [9.346, 2.097, 21.702], [5.24, 7.382, 19.783], [1.335, 7.349, 23.472], [1.331, 0.354, 23.467], [8.202, 5.224, 18.379], [6.608, 5.727, 19.396], [0.506, 5.868, 17.635], [10.463, 0.349, 21.992], [6.828, 5.457, 11.255], [10.733, 3.856, 19.78], [6.506, 7.713, 14.547], [6.051, 1.603, 14.527], [2.518, 7.406, 18.946], [9.99, 7.021, 14.379], [3.107, 2.539, 14.696], [10.578, 3.402, 15.397], [2.673, 1.366, 15.564], [6.768, 0.547, 11.144], [3.291, 6.178, 16.548], [10.726, 10.072, 15.124], [5.484, 2.671, 17.537], [3.123, 5.645, 13.213]]}, "run_times": ["melt and quench of 2 cells with the learned potential PET-MAD, 64 runs (158 atoms): 2,095 to 4,221 s each on 4 vCPUs (AMD EPYC, Intel Xeon).", "r²SCAN relaxation, 125 runs (158 atoms): 93 to 1,151 s each on 16 vCPUs (AMD EPYC, Intel Xeon).", "HSE06 single point, 4 runs (158 atoms): 336 to 896 s each on 16 vCPUs (AMD EPYC, Intel Xeon)."]}